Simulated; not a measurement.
{"formula": "LiIrB", "space_group": "Fddd", "property": "surface energy and work function", "of": {"face": "(0 1 1)", "terminations": ["Ir, with B at 0.30 Å beneath it as cut", "Li, with Ir at 0.92 Å beneath it as cut"]}, "method": {"name": "r²SCAN on a slab", "program": "dft", "known_error": "In our r²SCAN tests, work functions were 0.2 eV too low on average and up to 0.7 (37 faces of 16 crystals), and five elements' mean surface energies within 21% of measurement; compounds' are untested."}, "notes": ["The surface stress is rough: in our test on one face of a metal, it went from 0.8 to 1.9 N/m with the mesh and the thickness.", "The slab's two sides differ, so its energy and stress are their means, and any pair of numbers is in the order of the terminations.", "The slab is bare and stoichiometric. A learned potential (PET-OMat) chose its cut and starting positions, from which r²SCAN relaxed it, with its middle held. A reconstruction may have been missed, and no other thickness was tried.", "The values leave out spin–orbit coupling."], "values": {"mean_surface_energy_J_per_m2": 1.69, "work_function_eV": [4.48, 3.4], "mean_tensile_surface_stress_averaged_over_directions_N_per_m": 1.6, "outer_atoms_move_out_from_slab_middle_A": [{"Ir": -0.2}, {"Li": -0.07}]}, "structure": {"origin_choice": 2, "cell": {"a": 6.131, "b": 9.184, "c": 10.444}, "sites": [["Li", "16c", 0, 0, 0], ["Ir", "16g", 0.125, 0.125, 0.4919], ["B", "16f", 0.125, 0.4487, 0.125]], "relaxed_in": "r²SCAN", "starting_structure": "a measured one from the Crystallography Open Database", "slab": {"atoms": 48, "thickness_A": 13.8, "surface_cell": {"a": 6.13, "b": 6.95, "gamma": 90.0}}}, "ground_state": {"method": "r²SCAN", "program": "dft", "energy_above_hull_meV_per_atom": 0, "magnetic_order": "none"}, "notes_on_the_results": {"notes": ["The cut breaks 9.4 Ir–B (2.13 Å), 9.4 Ir–Ir (2.77 to 2.78 Å), 9.4 Li–B (2.37 to 2.69 Å), 9.4 Li–Ir (2.57 to 2.88 Å) and 9.4 Li–Li (2.76 to 3.03 Å) bonds per nm², for the two new faces together.", "Another cut of this face gives 1.69 J/m²."]}, "run_times": {"this_property": ["The learned potential PET-OMat, first guess at the structure, which DFT may not use (12 atoms): 10 s on 4 vCPUs (AMD EPYC).", "The learned potential PET-OMat, screening and relaxations of candidate slabs, 3 runs (at most 112 atoms): from 70 s (1 face) to 5.9 min (12 faces) on 16 vCPUs, summing to 8.4 min.", "r²SCAN relaxation in a fixed cell, 6 runs (cell with vacuum): from 45 s (24 atoms, 49 k-points, 7 steps) to 98 s (48 atoms, 36 k-points, 6 steps) on 16 vCPUs (Intel Xeon), summing to 6.4 min.", "r²SCAN single point, 9 runs: from 16 s (12 atoms, 1,300 k-points) to 1.9 min (48 atoms, 72 k-points, cell with vacuum) on 16 vCPUs (Intel Xeon), summing to 8.6 min.", "Together these used 6.3 vCPU-hours.", "These runs were for 6 cuts of its faces together."]}}